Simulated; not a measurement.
{"formula": "Ti2TcRu", "space_group": "Fm-3m", "property": "Mössbauer parameters", "of": {"nucleus": "99Ru"}, "method": {"name": "r²SCAN", "program": "dft", "known_error": "In our tests its isomer shifts missed 11 measured ones by 0.06 mm/s on average, of a range of 1.9."}, "notes": ["The parameters are for atoms at rest. Velocities are for the γ ray of 89.4 keV.", "The isomer shift is against Ru metal, from the density at the nucleus by a straight line that is fitted to the measured shifts of 11 sites. Four of those are complex ions, which we calculated in salts of our own choice."], "structure": {"cell": {"a": 6.153}, "sites": [["Ti", "8c", 0.25, 0.25, 0.25], ["Tc", "4a", 0, 0, 0], ["Ru", "4b", 0.5, 0.5, 0.5]], "relaxed_in": "r²SCAN", "starting_structure": "a calculated one from the Materials Project"}, "values": {"sites": {"Ru": {"isomer_shift_mm_per_s": 0.07, "quadrupole_coupling_mm_per_s": 0}}}, "ground_state": {"method": "r²SCAN", "program": "dft", "energy_above_hull_meV_per_atom": 0, "magnetic_order": "none"}, "notes_on_the_results": {"notes": ["By Löwdin's projections, Ru's d orbitals hold 7.42 electrons. These counts move charge from anions to cations, so they compare only between sites with like neighbours, and to about 0.03 electron."]}, "run_times": {"this_property": ["r²SCAN single point with electric field gradients, 2 runs (4 atoms): 6 s (19×19×19 k-mesh) and 13 s (26×26×26 k-mesh) on 4 vCPUs (AMD EPYC).", "r²SCAN single point (4 atoms, 15×15×15 k-mesh): 5 s on 4 vCPUs (AMD EPYC).", "Together these used 96 vCPU-seconds."]}}